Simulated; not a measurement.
{"title": "The residual resistivity of TaN (rock salt) with Al on sites of Ta, 5.8 for each 100 of all its sites, which is 12% of its Ta sites", "composition, at.%": {"Ta": 44.2, "N": 50.0, "Al": 5.8}, "the perfect crystal": "TaN (rock salt), Fm-3m (225)", "series": ["The residual resistivity of TaN (rock salt) with Al on sites of Ta", "The residual resistivity of TaN (rock salt) with defects, about 6 for each 100 of all the crystal's sites", "The residual resistivity of nitrides with Al on sites of the other element, about 6 for each 100 of all the crystal's sites"], "method": "The Kubo–Greenwood formula, summed by our own script on the levels and velocities of plane-wave PAW DFT in VASP 6.6.1, in r²SCAN, PBEsol and LDA, all on structures that PBEsol relaxed at 520 eV on 2×2×2 k-points. Each method has one self-consistent run on each cell, on 8 other inequivalent k-points, at 400 eV, with a Gaussian smearing of 0.1 eV and the PBE PAW datasets N, Al and Ta. The runs have no spin, and no moments were tried. A periodic cell conducts perfectly by itself, so each one's conductivity, as a mean over directions, was summed with an added scattering rate η of 0.1 to 0.5 eV (a Lorentzian's half width), and fitted to 1/(ρ + aη) + cη. The result is the cells' mean ρ, and the extrapolation is our own. The atoms are at rest, so it leaves out phonons, as well as grain boundaries, surfaces, spin–orbit coupling and localisation beyond the cell.", "structures found by": "Three supercells of different shapes each had 104 Ta and 104 N sites. In each, 12 random Ta atoms were replaced by Al. Each cell was shaken and relaxed on the learned potential PET-MAD, and PBEsol then relaxed its atoms and its cell. The disorder is frozen in, and wasn't annealed. We didn't calculate whether the crystal would hold so much, or would hold it in this form, so a real film may instead have other defects, clusters or a second phase.", "our tests": "We compared about 680 of our results with about 3 defects for each 100 sites, in PBEsol, with the dilute limit by another method and program, which they needn't match exactly. In hosts with ample carriers, about 530 defects with no spin gave a median of 0.99 times that limit, with four fifths between 0.78 and 1.22 times, and all between 0.3 and 2.5. Another 70 weak scatterers, whose limit is under 5 µΩ·cm, gave 0.8 to 2.3 times, and 34 that were run with spin 0.2 to 1.9. In semimetals and other hosts with few carriers, 46 gave 0.1 to 3.3 times. That leaves out the cases that we call unresolved and ten whose guests lay in another place, and no larger amount was compared. The functionals share these errors, so their spread is no bound on them.", "lab check": "This method narrowly passed its lab check on crystals. r²SCAN (or PBEsol, for three with moments) was off by a factor of 1.32 on average, where our limit for passing is 1.35, against the measured residual resistivities of 21 crystals with 2 to 26% of vacancies or solutes. It gave 0.6 to 1.3 times the measured value, but 3.5 times for one nitride whose perfect crystal is unstable. It put in the right order all ten pairs that differ only in amount, and whose measured values differ by over 20%. None had interstitials or exchanged atoms, and none was of NiAl, TiN, Ru, Mo, Rh or Ir.", "doubts": ["Some of these results are doubtful; see the notes after them."], "the methods' range, as % of their mean": 9, "each element's rough share of the states at the Fermi level within the atoms' spheres, in r²SCAN, %": {"Ta": 86, "N": 13, "Al": 0}, "the first cell": {"vectors, Å": [[10.866, 6.484, -0.022], [-6.545, 8.709, -6.451], [-4.425, 6.579, 10.877]], "atoms, Å": [["N", -2.09, 4.31, -0.06], ["N", -4.36, 10.93, -4.44], ["N", -2.06, 13.01, -4.31], ["N", 6.44, 6.35, 2.19], ["N", 8.79, 8.8, 2.22], ["N", 0.03, 4.28, 2.13], ["N", 2.02, 11.0, -2.04], ["N", 4.27, 13.01, -2.16], ["N", -4.22, 8.63, -2.19], ["N", -0.04, 6.61, 0.15], ["N", 2.07, 8.55, 0.0], ["N", 4.38, 10.93, -0.03], ["N", -4.42, 6.55, 0.35], ["N", 2.02, 6.64, 2.22], ["N", 4.42, 8.69, 2.13], ["N", 6.46, 10.94, 2.23], ["N", -2.46, 6.61, 2.21], ["N", -4.41, 12.93, -2.18], ["N", 4.39, 6.66, 4.3], ["N", 6.39, 8.67, 4.29], ["N", -2.14, 4.38, 4.33], ["N", -2.29, 10.95, -1.91], ["N", -0.08, 12.99, -2.3], ["N", 2.25, 15.29, -2.23], ["N", -6.59, 10.96, -1.94], ["N", -2.27, 8.86, 0.06], ["N", -0.18, 10.92, 0.09], ["N", 2.08, 12.95, 0.06], ["N", 4.28, 15.4, 0.02], ["N", -4.42, 10.89, 0.07], ["N", 0.06, 8.68, 2.09], ["N", 2.01, 10.99, 2.3], ["N", 4.49, 13.04, 2.26], ["N", -4.41, 8.73, 2.24], ["N", 0.01, 6.61, 4.59], ["N", 2.02, 8.63, 4.32], ["N", 4.43, 11.0, 4.32], ["N", -4.41, 6.67, 4.32], ["N", -4.58, 15.31, 0.13], ["N", 4.44, 8.6, 6.51], ["N", 6.39, 10.97, 6.55], ["N", -2.0, 6.5, 6.5], ["N", -2.23, 12.85, 0.09], ["N", -0.13, 15.32, 0.14], ["N", 2.39, 17.36, 0.07], ["N", -6.56, 13.07, 0.08], ["N", -2.4, 10.89, 2.09], ["N", 0.05, 13.01, 2.14], ["N", 1.99, 15.32, 2.21], ["N", -6.39, 10.87, 2.05], ["N", -2.43, 8.75, 4.42], ["N", 0.03, 10.89, 4.61], ["N", 2.0, 12.98, 4.3], ["N", 4.47, 15.3, 4.35], ["N", -4.4, 10.78, 4.17], ["N", -0.04, 8.72, 6.54], ["N", 1.98, 10.91, 6.69], ["N", 4.37, 13.0, 6.68], ["N", -4.46, 8.82, 6.32], ["N", -6.64, 15.21, 2.05], ["N", 2.12, 8.89, 8.7], ["N", 4.09, 11.0, 8.7], ["N", 6.31, 12.97, 8.73], ["N", -4.41, 13.0, 2.21], ["N", -2.36, 15.29, 2.12], ["N", 0.04, 17.31, 2.15], ["N", -8.88, 13.17, 2.31], ["N", -2.37, 13.15, 4.42], ["N", 0.02, 15.19, 4.56], ["N", 2.02, 17.37, 4.39], ["N", -6.61, 13.24, 4.44], ["N", -1.96, 10.83, 6.54], ["N", -0.06, 13.06, 6.56], ["N", 1.96, 15.23, 6.56], ["N", -6.45, 10.85, 6.46], ["N", -2.24, 8.8, 8.89], ["N", 0.04, 10.89, 8.61], ["N", 2.15, 13.0, 8.69], ["N", 4.33, 15.0, 8.72], ["N", -4.48, 10.83, 8.64], ["N", -6.8, 17.55, 4.5], ["N", 6.5, 4.34, -0.04], ["N", 8.7, 6.41, -0.23], ["N", 0.07, 2.19, -0.02], ["N", -4.32, 15.15, 4.44], ["N", -2.42, 17.43, 4.45], ["N", -0.01, 19.58, 4.38], ["N", -8.76, 15.42, 4.38], ["N", -4.52, 13.2, 6.65], ["N", -2.13, 15.2, 6.52], ["N", -0.01, 17.17, 6.48], ["N", -4.49, 6.53, -4.14], ["N", 2.1, 6.65, -2.15], ["N", 4.43, 8.62, -2.35], ["N", 6.37, 10.88, -2.15], ["N", -2.23, 6.49, -2.15], ["N", 2.15, 4.09, -0.03], ["N", 4.37, 6.62, 0.07], ["N", 6.44, 8.76, 0.0], ["N", -2.23, 8.6, -4.37], ["N", -0.03, 11.07, -4.33], ["N", 1.94, 13.09, -4.29], ["N", 4.22, 15.02, -4.28], ["N", 0.11, 8.58, -2.24], ["Al", 2.15, 2.15, 0.01], ["Al", -0.05, 13.04, -4.35], ["Al", -2.33, 10.88, 0.09], ["Al", -4.42, 6.64, 2.32], ["Al", -0.03, 6.61, 6.54], ["Al", -6.47, 10.95, 0.06], ["Al", -4.4, 10.82, 2.15], ["Al", -4.42, 8.77, 4.3], ["Al", 0.0, 10.87, 6.6], ["Al", 2.09, 10.96, 8.74], ["Al", 4.24, 12.99, 8.67], ["Al", -0.06, 15.16, 6.53], ["Ta", 6.61, 8.73, -2.15], ["Ta", -6.55, 8.73, -6.41], ["Ta", 4.26, 4.42, -0.04], ["Ta", 6.57, 6.6, 0.04], ["Ta", 8.67, 8.57, 0.02], ["Ta", -0.03, 8.8, -4.34], ["Ta", 2.2, 10.87, -4.24], ["Ta", 4.18, 12.83, -4.34], ["Ta", -2.28, 4.23, -2.24], ["Ta", -0.04, 6.41, -2.04], ["Ta", 2.27, 8.81, -2.15], ["Ta", 4.2, 10.8, -2.25], ["Ta", 0.06, 4.45, -0.04], ["Ta", 2.15, 6.39, 0.04], ["Ta", 4.22, 8.76, -0.1], ["Ta", 6.61, 10.93, 0.03], ["Ta", 0.05, 2.06, 2.26], ["Ta", 2.24, 4.45, 2.09], ["Ta", 4.22, 6.47, 2.2], ["Ta", 6.61, 8.63, 2.15], ["Ta", -4.46, 8.71, -4.34], ["Ta", -2.22, 10.79, -4.19], ["Ta", 2.07, 15.31, -4.42], ["Ta", -4.41, 6.56, -1.91], ["Ta", -2.06, 8.79, -2.17], ["Ta", -0.13, 10.79, -2.16], ["Ta", 2.06, 13.17, -2.07], ["Ta", 4.43, 15.23, -2.15], ["Ta", -2.24, 6.54, 0.05], ["Ta", -0.07, 8.76, -0.11], ["Ta", 2.15, 10.76, 0.13], ["Ta", 4.28, 13.1, 0.04], ["Ta", -2.2, 4.48, 2.11], ["Ta", -0.16, 6.52, 2.33], ["Ta", 2.24, 8.81, 2.14], ["Ta", 4.21, 10.88, 2.15], ["Ta", -0.01, 4.46, 4.3], ["Ta", 2.18, 6.45, 4.4], ["Ta", 4.21, 8.84, 4.38], ["Ta", 6.57, 10.83, 4.43], ["Ta", -4.43, 10.77, -2.21], ["Ta", -2.23, 13.14, -2.09], ["Ta", 0.02, 15.18, -2.06], ["Ta", 2.06, 17.4, -2.06], ["Ta", -4.44, 8.64, -0.03], ["Ta", -0.08, 13.13, -0.05], ["Ta", 2.09, 15.2, 0.0], ["Ta", -2.11, 8.7, 2.25], ["Ta", -0.17, 10.85, 2.33], ["Ta", 2.26, 13.14, 2.18], ["Ta", 4.19, 15.19, 2.19], ["Ta", -2.16, 6.57, 4.35], ["Ta", -0.17, 8.75, 4.29], ["Ta", 2.21, 10.83, 4.44], ["Ta", 4.21, 13.13, 4.43], ["Ta", -2.25, 4.33, 6.55], ["Ta", 2.21, 8.76, 6.51], ["Ta", 4.2, 10.81, 6.51], ["Ta", -4.35, 13.17, -0.01], ["Ta", -2.31, 15.12, -0.02], ["Ta", 0.11, 17.48, 0.0], ["Ta", -2.19, 13.09, 2.25], ["Ta", -0.2, 15.16, 2.32], ["Ta", 2.23, 17.5, 2.22], ["Ta", -2.19, 10.94, 4.37], ["Ta", -0.19, 13.03, 4.33], ["Ta", 2.21, 15.15, 4.4], ["Ta", -4.27, 6.67, 6.59], ["Ta", -2.29, 8.68, 6.61], ["Ta", 2.19, 13.06, 6.45], ["Ta", 4.24, 15.2, 6.55], ["Ta", -2.27, 6.62, 8.63], ["Ta", -0.08, 8.67, 8.76], ["Ta", -6.64, 13.02, 2.29], ["Ta", -4.49, 15.32, 2.32], ["Ta", -2.2, 17.49, 2.24], ["Ta", -0.22, 19.47, 2.23], ["Ta", -6.61, 11.0, 4.29], ["Ta", -4.51, 12.96, 4.46], ["Ta", -2.15, 15.3, 4.29], ["Ta", -0.17, 17.37, 4.33], ["Ta", -4.26, 10.99, 6.45], ["Ta", -2.32, 12.98, 6.58], ["Ta", 2.17, 17.44, 6.55], ["Ta", -4.38, 8.68, 8.58], ["Ta", -2.26, 10.97, 8.69], ["Ta", -0.18, 13.06, 8.79], ["Ta", -8.73, 13.11, 4.51], ["Ta", -6.52, 15.41, 4.3], ["Ta", -4.58, 17.35, 4.4], ["Ta", -2.18, 19.55, 4.43], ["Ta", -6.72, 12.99, 6.58]]}, "notes_on_the_results": {"doubts": ["The perfect crystal should give zero, but gives 15 µΩ·cm in r²SCAN, 14 µΩ·cm in PBEsol and 13 µΩ·cm in LDA, as the fit can take low transitions between a crystal's own bands for scattering, and a distorted host may truly scatter. This value may be too high by about as much.", "Even with no defects, the shaken crystal's atoms ended 0.14 Å (rms) from the sites that another functional gave, so the host is unstable, or its structure depends on the functional. Its own distortion is in these values and in the perfect crystal's.", "In a test in PBEsol, a small cell of this perfect crystal distorted by itself, so part of the value may come from the host's own distortion. "]}, "run_times": ["relaxations with the learned potential PET-MAD, and not DFT, 4 runs (208 atoms): 45 to 127 s each on 4 vCPUs (AMD EPYC, Intel Xeon).", "PBEsol relaxation, in VASP, 8 runs (208 atoms): 363 to 4,834 s each on 32 vCPUs (AMD EPYC).", "r²SCAN single point with optical matrix elements, in VASP, 6 runs (208 atoms): 1,016 to 2,199 s each on 32 vCPUs (AMD EPYC).", "PBEsol single point with optical matrix elements, in VASP, 6 runs (208 atoms): 707 to 1,356 s each on 32 vCPUs (AMD EPYC, Intel Xeon).", "LDA single point with optical matrix elements, in VASP, 6 runs (208 atoms): 778 to 1,392 s each on 32 vCPUs (AMD EPYC, Intel Xeon)."]}